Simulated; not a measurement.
{"formula": "Pb2Ti4O9F2", "space_group": "C2/m", "property": "Bader charges", "method": {"name": "r²SCAN, with Bader's analysis of the density", "program": "our DFT code", "known_error": "In our tests on over 100 crystals, our DFT code's and VASP's mean charges of an element differed by 0.01 e in the median, and by about 0.3 e at most, in perchlorates, where our DFT code's match a calculation with all the electrons."}, "notes": ["Sites are numbered by element in the order of the structure's list, and are given only where an element's atoms differ by 0.05 e or more.", "A Bader charge is not an oxidation state: in a salt it's usually smaller, and in an alloy it also counts how the atoms share the space.", "Our own script averages the atoms' charges, and gives any maximum of the density on a bond between two like atoms of a non-metal or metalloid to those atoms.", "The values leave out spin–orbit coupling.", "The remaining notes are on the crystal's structure and ground state.", "The gap in r²SCAN is typically 20 to 30% too narrow, by our tests."], "structure": {"cell": {"a": 14.771, "b": 3.819, "c": 10.272, "beta": 133.09}, "sites": [["Pb", "4i", 0.4166, 0, 0.1605], ["Ti", "4i", 0.1214, 0, 0.5469], ["Ti", "4i", 0.16, 0, 0.2255], ["O", "2a", 0, 0, 0], ["O", "4i", 0.0617, 0, 0.6632], ["O", "4i", 0.1202, 0, 0.3527], ["O", "4i", 0.3021, 0, 0.758], ["O", "4i", 0.3517, 0, 0.4293], ["F", "4i", 0.2147, 0, 0.064]], "relaxed_in": "r²SCAN", "starting_structure": "a calculated one from the Materials Project"}, "values": {"mean_charges_e": {"Pb": 1.54, "Ti": 2.34, "O": -1.2, "F": -0.81}, "charges_of_unlike_sites_e": {"O1": -1.2, "O2": -1.22, "O3": -1.14, "O4": -1.23, "O5": -1.23}, "mean_basin_volumes_Å3": {"Pb": 20.2, "Ti": 6.9, "O": 13.2, "F": 12.3}}, "ground_state": {"method": "r²SCAN", "program": "our DFT code", "energy_above_hull_meV_per_atom": 0, "magnetic_order": "none"}, "run_times": {"this_property": ["Our DFT code, r²SCAN single point with Bader charges (17 atoms, 180 k-points): 10 s on 16 vCPUs (AMD EPYC)."]}}